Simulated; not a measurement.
{"formula": "LaAu2In3", "space_group": "C2/m", "property": "optical response and colour of a metal", "method": {"name": "r²SCAN", "program": "dft", "known_error": "In our tests on 21 metals, its reflectance near 633 nm missed the measured one by 4 percentage points in the median, but by 19 to 28 in copper, TiN and AuAl₂, and in an earlier test by 38 in VN."}, "notes": ["The spectrum is that of independent particles, without local fields or spin–orbit coupling. The free electrons' damping isn't calculated, but taken as 0.1 eV. The transitions between bands are smeared by 0.1 eV, and their lifetimes, which would smooth peaks and dips, are left out.", "A reflectance is a flat surface's at normal incidence, and the colour is that of its mirror reflection in daylight. They and ε are means over polarisations. The film is free-standing and has that mean ε, and the sunlight is AM1.5G. The sphere is far smaller than the wavelength, and a value for a range is a mean over photon energy.", "r²SCAN puts the filled d bands of Au too high, so any transitions from them begin too low, in a true metal by some tenths of an eV. r²SCAN misplaces the f levels of La, so the transitions from or to them are unreliable.", "The lowest plasmon is taken as the first energy at which ε₁ rises through zero with an ε₂ under 2, or under 5 if that zero is sharp. The strongest peak of energy loss can lie far higher. Over 8 eV ε₁ often grazes zero, so the plasmon can be many eV wide, and another zero could have counted. Its energy hasn't been tested against measurement."], "values": {"unscreened_plasma_energy_of_free_electrons_eV": 3.35, "least_unscreened_plasma_energy_over_polarisations_eV": 2.44, "polarisation_of_plasmon_and_onset": "in the direction in which the crystal conducts best", "lowest_plasmon_eV": 11.84, "interband_onset_eV": null, "reflectance_percent": {"450 nm": 61, "550 nm": 65, "633 nm": 67, "650 nm": 67}, "permittivity_at_633_nm": {"ε1": -11, "ε2": 25}, "interband_ε2": {"0.5 eV": 70, "0.75 eV": 58, "1 eV": 50, "1.25 eV": 46, "1.5 eV": 41, "2 eV": 24, "3 eV": 12, "5 eV": 5.3}, "plasmonic_quality_−ε1/ε2_at_633_nm": 0.45, "colour_CIELAB": {"L*": 84, "a*": 0, "b*": 4, "C*": 4}, "sunlight_absorbed_by_an_opaque_piece_percent": 34, "daylight_through_a_10_nm_film_percent": 20, "width_of_hyperbolic_range_eV": 0.0, "absorption_of_a_small_sphere_in_water_um2_per_um3": {"400 to 700 nm": 16, "700 to 1350 nm": 3.4}, "mean_interband_ε2_from_800_to_2500_nm": 52}, "structure": {"cell": {"a": 17.308, "b": 4.516, "c": 8.645, "beta": 120.75}, "sites": [["La", "4i", 0.1304, 0, 0.1502], ["Au", "4i", 0.2064, 0, 0.7097], ["Au", "4i", 0.4952, 0, 0.1542], ["In", "4i", 0.0191, 0, 0.6754], ["In", "4i", 0.3243, 0, 0.1154], ["In", "4i", 0.3422, 0, 0.5189]], "relaxed_in": "r²SCAN", "starting_structure": "a calculated one from the Alexandria database"}, "ground_state": {"method": "r²SCAN", "program": "dft", "energy_above_hull_meV_per_atom": 31, "magnetic_order": "none"}, "notes_on_the_results": {"notes": ["The free electrons' plasma energy is 3.35 eV (4.2 along b, 3.2 at 42° from a and 2.4 at 11° from c). The plasmon is given for light polarised in the direction in which the crystal conducts best. With the transitions between bands, the lowest plasmon lies at 11.84 eV, where that polarisation's ε₁ rises through zero and ε₂, with the free electrons' part, is 0.77.", "For light polarised in the direction in which the crystal conducts best, the ε₂ of the transitions between bands is already over 1 at 0.3 eV, the lowest energy that is looked at, so no onset is given. A clear window, in which it stays under 1 just above the plasmon, is looked for only where the plasmon lies under 5 eV.", "At 633 nm, depending on the polarisation, the reflectance runs from 66 to 69%, a contrast of 3 points.", "The absorption of a small sphere of it in water has no strong, clear peak between 0.5 and 5 eV, but rises to 99 μm² per μm³ by 5 eV. The sphere's plasmon needs ε₁ near −3.5 and a small ε₂.", "From 0.3 eV, the lowest energy that is looked at, to 1.49 eV, ε₁ is negative for one polarisation and positive for another. But to count as hyperbolic it has to be larger in size than ε₂ in both, and no such range is 0.05 eV wide. Within that stretch it comes nearest at 0.44 eV, where ε is −52 + 84i along b and 30 + 79i at 27° from c."]}, "run_times": {"this_property": ["r²SCAN single point with independent-particle optics (12 atoms, 225 k-points, 194 bands, k·p interpolation between the k-points): 84 s on 16 vCPUs (AMD EPYC)."]}}